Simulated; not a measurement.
{"formula": "TiCuSi", "space_group": "P-62m", "property": "relaxed structure and formation energy", "method": {"name": "r²SCAN", "program": "our DFT code", "known_error": "On alloys and other crystals with few anions or none in our tests, it missed measured formation enthalpies by 0.05 eV per atom and volumes by 1.5% on average. Its competing phases and elements may have used any of our builds. Put on one zero, their energies agreed within 0.13 meV per atom in nine of ten, but about one magnetic run in fifty ended in another state."}, "notes": ["A learned potential took the relaxation's first steps, and DFT finished it. No distortion of lower symmetry was looked for, except any that an order of spins or orbitals brings, so the crystal may be unstable against one.", "The hull is built from a list of measured and predicted phases of these elements, in the same method. Most of those were relaxed by a learned potential and then loosely by DFT, which in a few left the potential's cell as it was.", "In our tests the cohesive energies of 22 transition metals missed by 0.4 eV per atom on average, and a compound carries its elements' errors in proportion.", "The states at the Fermi level are averaged over about 0.1 eV.", "A label such as Si1 counts that element's sites, in the structure's order.", "The formation energy is relative to ω-Ti (lower in r²SCAN than its usual form), fcc Cu and diamond Si.", "r²SCAN can give a metal moments that are too large, or that the real one lacks, and can choose the wrong order."], "values": {"formation_energy_eV_per_atom": -0.546, "energy_above_hull_meV_per_atom": 25, "cohesive_energy_eV_per_atom": 4.96, "band_gap_eV": 0.0, "states_at_fermi_level_per_eV_per_atom": 0.26, "unenhanced_sommerfeld_coefficient_mJ_per_K2_per_mol_of_atoms": 0.61, "density_g_per_cm3": 5.65, "volume_Å3_per_atom": 13.67, "magnetic_order": "antiferromagnetic", "kind_of_order_is_decided_in_this_method": true, "net_moment_μB_per_formula_unit": 0.0, "dimensions_of_bonding": 3, "is_polar": false, "nearest_neighbours_Å": {"Cu–Si": 2.37, "Ti–Si": 2.61}, "neighbours": {"Ti": "5 Si (1 at 2.61 and 4 at 2.63 Å), 6 Cu (2 at 2.78 and 4 at 2.95 Å) and 4 Ti at 3.16 Å", "Cu": "4 Si (2 at 2.37 and 2 at 2.41 Å), 2 Cu at 2.58 Å and 6 Ti (2 at 2.78 and 4 at 2.95 Å)", "Si1": "6 Cu at 2.41 Å and 3 Ti at 2.61 Å", "Si2": "3 Cu at 2.37 Å and 6 Ti at 2.63 Å"}, "shortest_distances_of_other_pairs_Å": {"Si–Si": 3.54}, "lowest_mixture_of_other_formulas": [{"formula": "Ti4CuSi4", "space_group": "C2/m", "share_of_atoms": 0.75, "formation_energy_eV_per_atom": -0.709, "structure_is_by_analogy": true}, {"formula": "Cu", "share_of_atoms": 0.25}], "energy_above_that_mixture_meV_per_atom": -14}, "structure": {"cell": {"a": 6.128, "c": 3.784}, "sites": [["Ti", "3f", 0.4253, 0, 0], ["Cu", "3g", 0.7568, 0, 0.5], ["Si", "1a", 0, 0, 0], ["Si", "2d", "1/3", "2/3", 0.5]], "relaxed_in": "r²SCAN", "before_relaxation": {"source": "a calculated one from the Alexandria database", "space_group": "P-62m", "cell": {"a": 6.194, "c": 3.756}, "sites": [["Ti", "3f", 0.4231, 0, 0], ["Cu", "3g", 0.755, 0, 0.5], ["Si", "1a", 0, 0, 0], ["Si", "2d", "1/3", "2/3", 0.5]]}}, "repeats": [{"of": "relaxation and ground state", "report": ["VASP relaxed TiCuSi again in r²SCAN, from our DFT code's structure but with its own starting spins, with VASP's own PAW files and energies of the elements. Our DFT code's values are in brackets.", "It has space group P-62m, with a = 6.126 Å (6.128 Å), c = 3.784 Å (3.784 Å), and no atom shifted by more than 0.002 Å within the cell.", "Formation energy: −0.547 eV per atom (−0.546).", "Volume: 13.67 Å³ per atom (13.67).", "Gap: 0.00 eV (0.00).", "Net moment: 0.00 μB per formula unit (0.00).", "Largest site moment: 0.61 μB (0.60).", "Magnetism: antiferromagnetic, with no net moment. Spins are parallel out to 3.16 Å, and opposed in all of the Ti–Ti pairs at 3.78 Å and in none at 4.51 Å. The spins form alternating (001) layers, 3.8 Å apart. The moments within atomic spheres, whose radii are about 0.4 of each atom's shortest bond and so grow with it, are Ti ±0.61, Si1 ±0.03 μB.", "This is the lowest state found from ten collinear starts. On the structure relaxed from parallel spins, rougher runs with fewer k-points give the states these energies in meV per Ti, by the share of Ti–Ti pairs that are opposed: this order (none at 3.17 Å, all at 3.77 Å and all at 4.92 Å), −32; 2/3 at 3.17 Å, all at 3.77 Å and 1/3 at 4.92 Å (0.5 μB on Ti), −6.5; parallel (0.4 μB on Ti), 0; all at 3.77 Å (0.5 μB on only 1/3 of the Ti), +1.9. With each relaxed and with the full k-points, this state lies 34 meV per Ti below parallel spins. The list leaves out the state without moments, which lies at +8.2."], "run_times": {"this_calculation": ["The learned potential PET-OMat, finite-difference Hessian to precondition DFT's relaxation, 2 runs: 8 s (18 atoms) and 13 s (9 atoms) on 4 vCPUs (AMD EPYC)."]}}], "notes_on_the_results": {"notes": ["The crystal lies 25 meV per atom above another structure of this formula, one from the Materials Project in space group Pnma. That structure has a formation energy of −0.570 eV per atom and 13.6 Å³ per atom, and is listed with 12 atoms in its primitive cell. On its own mesh of k-points, that structure's gap is zero in r²SCAN. The Materials Project or the COD lists a sample in that space group.", "It has no gap, as the valence and conduction bands overlap, by at least 0.33 eV."]}, "run_times": {"relaxation_and_ground_state": ["The learned potential PET-MAD, first guess at the structure, which DFT may not use (9 atoms): 10 s on 4 vCPUs (AMD EPYC).", "Our DFT code, r²SCAN single point, 7 runs (9 atoms): from 17 s (96 k-points, spin-polarised) to 52 s (832 k-points, spin-polarised) on 4 vCPUs (Intel Xeon), summing to 3.7 min.", "Our DFT code, r²SCAN single point, 6 runs (spin-polarised): from 14 s to 1.9 min (both of those: 18 atoms, 288 k-points, light settings) on 16 vCPUs, summing to 4.2 min.", "Our DFT code, r²SCAN relaxation, 2 runs (spin-polarised): 23 s (9 atoms, 360 k-points, 7 steps) and 52 s (18 atoms, 180 k-points, 5 steps) on 16 vCPUs (Intel Xeon).", "Our DFT code, r²SCAN single point, 3 runs (18 atoms, 264 k-points, spin-polarised, light settings): 3.0 to 4.1 min each on 16 vCPUs (Intel Xeon), summing to 10 min.", "Our DFT code, r²SCAN single point with band energies, 4 runs (18 atoms, 448 k-points, spin-polarised): from 38 s (bands at 21 k-points) to 2.4 min (bands at 285 k-points) on 16 vCPUs (Intel Xeon), summing to 4.8 min.", "Together these used 5.7 vCPU-hours."]}}